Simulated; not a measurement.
{"formula": "Ca2MgH6", "space_group": "P-3m1", "property": "spin–orbit splittings at the band edges", "method": {"name": "r²SCAN with spin–orbit coupling", "program": "dft", "known_error": "In our tests on 11 semiconductors with no atom heavier than tellurium, r²SCAN's split-off energies were typically 5% under the measured ones (in Carrier and Wei, arXiv:cond-mat/0403409), while its gaps are usually too narrow, and its spin splittings have had only one test against measurement (Sakano et al., arXiv:1205.3005)."}, "notes": ["The bands, and so the gap, were made self-consistent with spin–orbit coupling, with no atom moved.", "The crystal has an inversion, which with time reversal keeps every level twofold, so no band's spins are split.", "Coordinates of k are in the reciprocal axes of the conventional cell.", "The remaining notes are on the crystal's structure and ground state.", "The gap in r²SCAN is typically 20 to 30% too narrow, by our tests."], "values": {"r²SCAN_gap_without_the_coupling_eV": 2.49, "r²SCAN_gap_with_the_coupling_eV": 2.49, "valence_top_at": "K", "conduction_bottom_at": "near k = (0, 0.49, 0.34)", "valence_spin_splitting_meV": 0, "valence_spin_splitting_coefficient_α_eV_Å": 0, "conduction_spin_splitting_meV": 0, "conduction_spin_splitting_coefficient_α_eV_Å": 0}, "structure": {"cell": {"a": 5.281, "c": 3.854}, "sites": [["Ca", "2d", "1/3", "2/3", 0.2606], ["Mg", "1a", 0, 0, 0], ["H", "6i", 0.1826, 0.8174, 0.7582]], "relaxed_in": "r²SCAN", "starting_structure": "a calculated one from the Alexandria database"}, "ground_state": {"method": "r²SCAN", "program": "dft", "energy_above_hull_meV_per_atom": 42, "magnetic_order": "none"}, "notes_on_the_results": {"notes": ["Without the coupling, neither edge is a threefold level that lies clear of the other bands, so no split-off energy is given."]}, "run_times": {"this_property": ["r²SCAN+SOC single point with band energies (9 atoms, 150 k-points, with a search for the band edges over many further k-points): 6 s on 16 vCPUs (Intel Xeon)."]}}